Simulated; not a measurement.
{"material": "amorphous Zn₆₄Sn₃₁Ga₅ oxide", "nominal_atomic_percent": {"Ga": 2.14, "O": 57.17, "Sn": 13.28, "Zn": 27.41}, "how_its_cells_were_made": "The learned potential PET-MAD-S 1.6 cooled 6 melts of about 98 atoms (starting temperature 3200 to 3600 K) at 69 to 220 K/ps, with its pressure corrected to DFT's, to 45% of their starting temperature, and then to 300 K in a few ps. VASP, in r²SCAN+rVV10 without spin, then relaxed each glass's atoms and volume at 0 K. Springs kept the hot anions from pairing. So fast a quench leaves more disorder than a real glass has, and the composition may really crystallise or unmix.", "cells": 6, "density": {"method": "The volume that VASP's r²SCAN+rVV10 gave after the learned potential's quench.", "known_error": "It was 4% from the measured density (root mean square) in 45 oxide glasses and dense films.", "g_per_cm3": 6.11}, "thermal_conductivity": {"method": "Calculated by the harmonic theory of Allen and Feldman, in r²SCAN+rVV10 without spin, by our plane-wave PAW DFT code. That relaxed each cell's atoms again at its volume, to 0.003 eV/Å, and found its force constants by perturbation theory, at 500 eV and Γ. They were interpolated to 4×4×4 wavevectors, with the long-ranged forces of the Born charges. A mode's diffusivity sums its couplings to the others by the heat flux, and we gave that sum's delta function a Gaussian's standard deviation of 0.96 to 1 meV, which is four spacings of the lower half of the modes. The modes have Bose–Einstein statistics, and the structure is frozen at every temperature. Anharmonicity, the long free paths of sound waves, any electrons' heat and a film's interfaces are left out.", "known_error": "It usually reads low, and it failed its check on films. For about 55 bulk oxide glasses at room temperature, it gave a median 0.8 of the measured value, and 0.65 to 1.1 for eight in ten. About a quarter of those were measured as diffusivities, which we multiplied by our own heat capacities. For 19 oxide and nitride films the median was 0.8 too, but that range was 0.5 to 1.6, and it predicted the changes between one laboratory's films no better than assuming none. In–Zn and In–Ga–Zn oxides read 0.45 to 0.75, and no oxide of Hf or Zr could be checked. Other temperatures are nearly unchecked, and the cold values can be much lower still, as Si₃N₄'s was at 100 K.", "numerical_tests": "In tests on three to fourteen oxide cells each, other k-points, a higher cutoff or HSE06 moved the value at 300 K by under 2%. Twice the atoms moved Al₂O₃'s by 2%, and SiO₂'s by −1 ± 8%. VASP's force constants, with our own sum, agreed within 3% in two cells.", "cautions": ["Some of these results are doubtful; see the notes after them."], "at_300_k_w_per_m_k": 0.824, "its_standard_error_over_the_cells": 0.01, "by_cell_at_300_k_w_per_m_k": {"1": 0.802, "2": 0.838, "3": 0.842, "4": 0.785, "5": 0.849, "6": 0.832}, "thermal_diffusivity_at_300_k_mm2_per_s": 0.306, "by_temperature_w_per_m_k": {"100 K": 0.471, "150 K": 0.615, "200 K": 0.712, "250 K": 0.779, "300 K": 0.824, "400 K": 0.88, "500 K": 0.91, "600 K": 0.927}, "notes_on_the_results": {"cautions": ["In cell 2, the Bragg reflections are near or over our limit for a glass, so there may be some crystalline order.", "In cell 5, some interpolated modes away from Γ are imaginary, and are left out."]}}, "minimum_thermal_conductivity": {"method": "Cahill and Pohl's formula, for comparison, with the speeds of sound from Voigt's averages of VASP's r²SCAN+rVV10 elastic constants. For those a learned potential proposed how the ions follow a strain.", "known_error": "For about 75 oxides and nitrides, the value at 300 K was a median 1.0 times the measured one, and 0.7 to 1.6 for eight in ten. Such cells' Young's moduli average about a fifth under the measured ones, so the speeds are probably a tenth low.", "longitudinal_and_transverse_speeds_km_per_s": [5.3, 2.63], "at_300_k_w_per_m_k": 0.98, "at_high_temperature_w_per_m_k": 1.1}, "thermodynamics": {"method": "Our harmonic sums over the same r²SCAN+rVV10 modes of our DFT code, at constant volume.", "known_error": "They weren't checked against measurements. They leave out anharmonicity, expansion, the glass transition and the configurational entropy.", "heat_capacity_j_per_g_k": {"100 K": 0.199, "150 K": 0.288, "200 K": 0.356, "250 K": 0.405, "300 K": 0.441, "400 K": 0.485, "500 K": 0.51, "600 K": 0.525}, "vibrational_entropy_at_300_k_j_per_k_and_mole_of_atoms": 21.8, "zero_point_energy_mev_per_atom": 62.4}, "vibrations": {"method": "Our sums over the same harmonic r²SCAN+rVV10 modes and Allen–Feldman diffusivities of our DFT code, with the cells pooled. A participation ratio is 1 where all atoms share a mode's energy equally.", "known_error": "They weren't checked against measurements. In four cells of various glasses, VASP's wavenumbers agreed within about 5 cm⁻¹ (root mean square). So small a cell describes the lowest band poorly, and overstates a localised mode's participation ratio.", "columns": ["per cent of the modes", "their mean diffusivity in mm²/s", "per cent of the conductivity at 300 K", "their mean participation ratio at Γ", "per cent of the infrared intensity at Γ, by the Born charges of every cell"], "by_wavenumber_per_cm": {"0 to 50": [1.6, 0.918, 6.0, 0.17, 0.1], "50 to 100": [9.3, 0.442, 17.0, 0.29, 1.4], "100 to 150": [12.9, 0.39, 20.3, 0.33, 2.0], "150 to 200": [9.9, 0.382, 14.9, 0.38, 4.1], "200 to 250": [8.9, 0.314, 10.5, 0.4, 5.7], "250 to 300": [7.5, 0.215, 5.8, 0.38, 6.8], "300 to 350": [5.7, 0.167, 3.3, 0.29, 9.2], "350 to 400": [6.1, 0.194, 3.8, 0.23, 15.0], "400 to 450": [6.2, 0.213, 4.0, 0.24, 16.3], "450 to 500": [6.3, 0.249, 4.3, 0.26, 13.1], "500 to 550": [6.5, 0.236, 3.9, 0.26, 8.9], "550 to 600": [6.2, 0.215, 3.1, 0.23, 7.0], "600 to 650": [5.2, 0.171, 1.9, 0.17, 3.8], "650 to 700": [4.5, 0.116, 1.0, 0.12, 4.0], "700 to 750": [2.2, 0.066, 0.2, 0.06, 1.6], "750 to 800": [0.7, 0.014, 0.0, 0.02, 0.6], "800 to 850": [0.2, 0.011, 0.0, 0.02, 0.2]}}, "dielectric_response": {"method": "Perturbation theory in r²SCAN+rVV10 by our DFT code, on a shifted 2×2×2 mesh, with the ions' part from the harmonic modes at Γ. One soft mode can dominate that part in a cell, so these are medians over every cell.", "known_error": "These weren't themselves checked against measurements. In 356 oxide cells both constants were a median 2% above those of a method in VASP, whose static constant erred by about 25% against measured oxides. That one was 1.6 to 1.8 times too high for five of nine films with much La or Zr, and only 0.4 to 0.6 of the four highest measured constants, those of Nb₂O₅, SrTa₂O₆, LaLuO₃ and a bismuth borate.", "electronic_dielectric_constant": 4.27, "static_dielectric_constant": 14.3, "mean_born_charges_e": {"Ga": 3.02, "O": -2.07, "Sn": 3.93, "Zn": 2.17}}, "notes_on_the_results": {"remarks": ["1 of the 6 melts showed Bragg peaks at first, and ended amorphous only when cooled again, faster."]}, "run_times": ["r²SCAN+rVV10 relaxation, perturbation theory with a field and Allen–Feldman sums in our DFT code, 6 runs (98 to 101 atoms): 562 to 628 s each on 16 vCPUs (AMD EPYC)."]}